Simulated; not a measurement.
{"material": "amorphous Hf₂Ta₂O₉ on GaN", "family": "amorphous insulators on GaN and silicon carbide", "design": {"channel": "GaN", "host": "Hf", "guest": "Ta", "share": 0.5, "nitrogen": 0}, "what": "one periodic stack of amorphous Hf₂Ta₂O₉ and GaN(0001), with two interfaces", "formula": "Ga120Hf16Ta16H18N120O81", "method": "Quenched from the melt with the learned potential PET-MAD, and partly relaxed in r²SCAN with the channel's inner planes held. The barriers use this stack's line-up, HSE06 edges for the channel, and dielectric-dependent PBE0 edges for the vibrating glass. The channel is two mirrored halves, whose backs are capped with hydrogen and face each other across a gap.", "check_against_measurements": {"summary": "Barriers for holes were compared with 18 photoemission values from three groups, mostly of simple oxides on GaN. A change of insulator within one group's values was 0.63 eV off, against 1.03 eV for predicting no change, but among the metal oxides alone it was hardly better than predicting no change. Barriers for electrons failed the same check (1.6 eV off, no better than no change), and oxynitrides, the interface's own dipole and the other properties are unchecked.", "properties": {"barrier for holes": {"bar": "missed, with an error in a change of 0.63 eV, where 0.5 was allowed and predicting no change gives 1.03", "least_change_taken_as_resolved": "0.65 eV"}}, "failed": {"barrier for electrons": "an error in a change of 1.63 eV, against a bar of 0.50 and 1.60 for predicting no change"}}, "known_limit": "Against 12 measured cases on GaN and SiC, ten of this method's conduction edges were within about 0.8 eV, as often high as low. MgO's was about 3 eV too low, and that of an oxide of Al and Ti 1.5 eV too high. So a change in the barrier for electrons between insulators was no better than predicting none.", "caveats": ["By our own rule, a cell is partly crystallised if its cations' strongest Bragg peak is over half a perfect crystal's. Glassy ones have 0.15 to 0.4 of it, and some lie between.", "The hybrid's gaps of these glasses can miss those of real films by about 2 eV either way. Silica's is 9.9 eV against a measured 8.9 (Afanas'ev and Stesmans, 2000), and MgO's barriers on GaN are 2.3 eV for holes and 0.1 for electrons, against a measured 1.2 and 2.8 (Supardan and colleagues, 2019)."], "against_photoemission": "This very pair wasn't compared. In the check's HfO₂ on GaN, the barrier for holes is 0.31 eV above the median of 2 series of measurements (whose values span 1.3 eV). In the check's Ta₂O₅ on GaN, the insulator's conduction edge over the channel's valence edge is 0.78 eV above one group's measured value, and the barrier for holes is 0.44 eV above one group's measured value. This design may miss by another amount.", "quench_ps": 13.8, "partly_crystallised": false, "strongest_bragg_peak_of_the_cations": 0.245, "barriers_ev": {"electrons": 1.509, "holes": 1.213}, "r2scan_gap_at_one_k_point_ev": 2.241, "largest_force_left_ev_angstrom": 0.081, "structure_from_learned_potential": {"lattice_angstrom": [[9.567, 5.524, 0.0], [-9.567, 5.524, 0.0], [0.0, 0.0, 46.612]], "sites_fractional": [["Ga", 0.9991, 0.5024, 0.6009], ["Ga", 0.1593, 0.8297, 0.6015], ["Ga", 0.9963, 0.9991, 0.6017], ["Ga", 0.1639, 0.3334, 0.6021], ["Ga", 0.332, 0.6644, 0.603], ["Ga", 0.3285, 0.1657, 0.602], ["Ga", 0.4998, 0.5029, 0.6019], ["Ga", 0.664, 0.8354, 0.6024], ["Ga", 0.496, 0.9962, 0.6021], ["Ga", 0.6676, 0.3366, 0.6019], ["Ga", 0.83, 0.6729, 0.5977], ["Ga", 0.8338, 0.1686, 0.6034], ["N", 0.1666, 0.6671, 0.5884], ["N", 0.3299, 0.9989, 0.5886], ["N", 0.1634, 0.1654, 0.5878], ["N", 0.3319, 0.498, 0.5885], ["N", 0.4962, 0.8326, 0.5875], ["N", 0.4982, 0.3323, 0.5892], ["N", 0.6613, 0.6695, 0.5867], ["N", 0.8322, 0.0032, 0.5887], ["N", 0.6645, 0.1671, 0.5898], ["N", 0.8312, 0.5032, 0.5875], ["N", 0.9986, 0.8362, 0.5867], ["N", 0.9977, 0.3341, 0.588], ["Ga", 0.1675, 0.667, 0.5465], ["Ga", 0.3331, 0.9999, 0.5466], ["Ga", 0.1663, 0.1665, 0.5463], ["Ga", 0.3331, 0.4999, 0.5466], ["Ga", 0.4994, 0.8329, 0.5464], ["Ga", 0.4996, 0.3331, 0.5467], ["Ga", 0.665, 0.6673, 0.5456], ["Ga", 0.8331, 0.0004, 0.5467], ["Ga", 0.6665, 0.1663, 0.5469], ["Ga", 0.8332, 0.5, 0.5457], ["Ga", 0.0007, 0.8346, 0.5454], ["Ga", 0.9998, 0.3329, 0.5464], ["N", 0.0, 0.5, 0.5325], ["N", 0.1667, 0.8333, 0.5325], ["N", 0.0, 0.0, 0.5325], ["N", 0.1667, 0.3333, 0.5325], ["N", 0.3333, 0.6667, 0.5325], ["N", 0.3333, 0.1667, 0.5325], ["N", 0.5, 0.5, 0.5325], ["N", 0.6667, 0.8333, 0.5325], ["N", 0.5, 0.0, 0.5325], ["N", 0.6667, 0.3333, 0.5325], ["N", 0.8333, 0.6667, 0.5325], ["N", 0.8333, 0.1667, 0.5325], ["Ga", 0.0, 0.5, 0.4905], ["Ga", 0.1667, 0.8333, 0.4905], ["Ga", 0.0, 0.0, 0.4905], ["Ga", 0.1667, 0.3333, 0.4905], ["Ga", 0.3333, 0.6667, 0.4905], ["Ga", 0.3333, 0.1667, 0.4905], ["Ga", 0.5, 0.5, 0.4905], ["Ga", 0.6667, 0.8333, 0.4905], ["Ga", 0.5, 0.0, 0.4905], ["Ga", 0.6667, 0.3333, 0.4905], ["Ga", 0.8333, 0.6667, 0.4905], ["Ga", 0.8333, 0.1667, 0.4905], ["N", 0.1667, 0.6667, 0.4768], ["N", 0.3333, 1.0, 0.4768], ["N", 0.1667, 0.1667, 0.4768], ["N", 0.3333, 0.5, 0.4768], ["N", 0.5, 0.8333, 0.4768], ["N", 0.5, 0.3333, 0.4768], ["N", 0.6667, 0.6667, 0.4768], ["N", 0.8333, 1.0, 0.4768], ["N", 0.6667, 0.1667, 0.4768], ["N", 0.8333, 0.5, 0.4768], ["N", 0.0, 0.8333, 0.4768], ["N", 1.0, 0.3333, 0.4768], ["Ga", 0.1667, 0.6667, 0.4348], ["Ga", 0.3333, 1.0, 0.4348], ["Ga", 0.1667, 0.1667, 0.4348], ["Ga", 0.3333, 0.5, 0.4348], ["Ga", 0.5, 0.8333, 0.4348], ["Ga", 0.5, 0.3333, 0.4348], ["Ga", 0.6667, 0.6667, 0.4348], ["Ga", 0.8333, 1.0, 0.4348], ["Ga", 0.6667, 0.1667, 0.4348], ["Ga", 0.8333, 0.5, 0.4348], ["Ga", 0.0, 0.8333, 0.4348], ["Ga", 1.0, 0.3333, 0.4348], ["N", 0.0, 0.5, 0.421], ["N", 0.1667, 0.8333, 0.421], ["N", 0.0, 0.0, 0.421], ["N", 0.1667, 0.3333, 0.421], ["N", 0.3333, 0.6667, 0.421], ["N", 0.3333, 0.1667, 0.421], ["N", 0.5, 0.5, 0.421], ["N", 0.6667, 0.8333, 0.421], ["N", 0.5, 0.0, 0.421], ["N", 0.6667, 0.3333, 0.421], ["N", 0.8333, 0.6667, 0.421], ["N", 0.8333, 0.1667, 0.421], ["Ga", 0.0, 0.5, 0.3791], ["Ga", 0.1667, 0.8333, 0.3791], ["Ga", 0.0, 0.0, 0.3791], ["Ga", 0.1667, 0.3333, 0.3791], ["Ga", 0.3333, 0.6667, 0.3791], ["Ga", 0.3333, 0.1667, 0.3791], ["Ga", 0.5, 0.5, 0.3791], ["Ga", 0.6667, 0.8333, 0.3791], ["Ga", 0.5, 0.0, 0.3791], ["Ga", 0.6667, 0.3333, 0.3791], ["Ga", 0.8333, 0.6667, 0.3791], ["Ga", 0.8333, 0.1667, 0.3791], ["N", 0.1667, 0.6667, 0.3653], ["N", 0.3333, 1.0, 0.3653], ["N", 0.1667, 0.1667, 0.3653], ["N", 0.3333, 0.5, 0.3653], ["N", 0.5, 0.8333, 0.3653], ["N", 0.5, 0.3333, 0.3653], ["N", 0.6667, 0.6667, 0.3653], ["N", 0.8333, 1.0, 0.3653], ["N", 0.6667, 0.1667, 0.3653], ["N", 0.8333, 0.5, 0.3653], ["N", 0.0, 0.8333, 0.3653], ["N", 1.0, 0.3333, 0.3653], ["H", 0.3333, 1.0, 0.3434], ["H", 0.1667, 0.1667, 0.3434], ["H", 0.3333, 0.5, 0.3434], ["H", 0.5, 0.8333, 0.3434], ["H", 0.6667, 0.6667, 0.3434], ["H", 0.6667, 0.1667, 0.3434], ["H", 0.8333, 0.5, 0.3434], ["H", 0.0, 0.8333, 0.3434], ["H", 1.0, 0.3333, 0.3434], ["Ga", 0.0005, 0.4997, 0.9985], ["Ga", 0.1662, 0.8339, 0.0012], ["Ga", 0.9968, 0.9972, 0.0012], ["Ga", 0.1611, 0.327, 0.0003], ["Ga", 0.3322, 0.6654, 0.0004], ["Ga", 0.3339, 0.1629, 0.0009], ["Ga", 0.4967, 0.4966, 0.0005], ["Ga", 0.663, 0.8297, 0.9999], ["Ga", 0.4993, 0.997, 0.0006], ["Ga", 0.6657, 0.3317, 0.0008], ["Ga", 0.8309, 0.6621, 0.0012], ["Ga", 0.8299, 0.1637, 0.0026], ["N", 0.1668, 0.6655, 0.0141], ["N", 0.3338, 0.9989, 0.0147], ["N", 0.1659, 0.1626, 0.014], ["N", 0.3285, 0.496, 0.0132], ["N", 0.4985, 0.8303, 0.0139], ["N", 0.4988, 0.3324, 0.0142], ["N", 0.6629, 0.6628, 0.014], ["N", 0.8285, 0.9949, 0.0147], ["N", 0.6648, 0.1658, 0.0146], ["N", 0.8337, 0.497, 0.0137], ["N", 0.997, 0.8305, 0.0141], ["N", 0.9991, 0.333, 0.0138], ["Ga", 0.1666, 0.6662, 0.0556], ["Ga", 0.3336, 1.0, 0.056], ["Ga", 0.1669, 0.1662, 0.0558], ["Ga", 0.3327, 0.4996, 0.0555], ["Ga", 0.5, 0.833, 0.0557], ["Ga", 0.5001, 0.3334, 0.0559], ["Ga", 0.6661, 0.6663, 0.0557], ["Ga", 0.8324, 0.9988, 0.0561], ["Ga", 0.6662, 0.1667, 0.0561], ["Ga", 0.8339, 0.4995, 0.0556], ["Ga", 0.9998, 0.833, 0.0559], ["Ga", 0.0004, 0.3343, 0.0557], ["N", 0.0, 0.5, 0.0694], ["N", 0.1667, 0.8333, 0.0694], ["N", 0.0, 0.0, 0.0694], ["N", 0.1667, 0.3333, 0.0694], ["N", 0.3333, 0.6667, 0.0694], ["N", 0.3333, 0.1667, 0.0694], ["N", 0.5, 0.5, 0.0694], ["N", 0.6667, 0.8333, 0.0694], ["N", 0.5, 0.0, 0.0694], ["N", 0.6667, 0.3333, 0.0694], ["N", 0.8333, 0.6667, 0.0694], ["N", 0.8333, 0.1667, 0.0694], ["Ga", 0.0, 0.5, 0.1114], ["Ga", 0.1667, 0.8333, 0.1114], ["Ga", 0.0, 0.0, 0.1114], ["Ga", 0.1667, 0.3333, 0.1114], ["Ga", 0.3333, 0.6667, 0.1114], ["Ga", 0.3333, 0.1667, 0.1114], ["Ga", 0.5, 0.5, 0.1114], ["Ga", 0.6667, 0.8333, 0.1114], ["Ga", 0.5, 0.0, 0.1114], ["Ga", 0.6667, 0.3333, 0.1114], ["Ga", 0.8333, 0.6667, 0.1114], ["Ga", 0.8333, 0.1667, 0.1114], ["N", 0.1667, 0.6667, 0.1252], ["N", 0.3333, 1.0, 0.1252], ["N", 0.1667, 0.1667, 0.1252], ["N", 0.3333, 0.5, 0.1252], ["N", 0.5, 0.8333, 0.1252], ["N", 0.5, 0.3333, 0.1252], ["N", 0.6667, 0.6667, 0.1252], ["N", 0.8333, 1.0, 0.1252], ["N", 0.6667, 0.1667, 0.1252], ["N", 0.8333, 0.5, 0.1252], ["N", 0.0, 0.8333, 0.1252], ["N", 1.0, 0.3333, 0.1252], ["Ga", 0.1667, 0.6667, 0.1672], ["Ga", 0.3333, 1.0, 0.1672], ["Ga", 0.1667, 0.1667, 0.1672], ["Ga", 0.3333, 0.5, 0.1672], ["Ga", 0.5, 0.8333, 0.1672], ["Ga", 0.5, 0.3333, 0.1672], ["Ga", 0.6667, 0.6667, 0.1672], ["Ga", 0.8333, 1.0, 0.1672], ["Ga", 0.6667, 0.1667, 0.1672], ["Ga", 0.8333, 0.5, 0.1672], ["Ga", 0.0, 0.8333, 0.1672], ["Ga", 1.0, 0.3333, 0.1672], ["N", 0.0, 0.5, 0.1809], ["N", 0.1667, 0.8333, 0.1809], ["N", 0.0, 0.0, 0.1809], ["N", 0.1667, 0.3333, 0.1809], ["N", 0.3333, 0.6667, 0.1809], ["N", 0.3333, 0.1667, 0.1809], ["N", 0.5, 0.5, 0.1809], ["N", 0.6667, 0.8333, 0.1809], ["N", 0.5, 0.0, 0.1809], ["N", 0.6667, 0.3333, 0.1809], ["N", 0.8333, 0.6667, 0.1809], ["N", 0.8333, 0.1667, 0.1809], ["Ga", 0.0, 0.5, 0.2229], ["Ga", 0.1667, 0.8333, 0.2229], ["Ga", 0.0, 0.0, 0.2229], ["Ga", 0.1667, 0.3333, 0.2229], ["Ga", 0.3333, 0.6667, 0.2229], ["Ga", 0.3333, 0.1667, 0.2229], ["Ga", 0.5, 0.5, 0.2229], ["Ga", 0.6667, 0.8333, 0.2229], ["Ga", 0.5, 0.0, 0.2229], ["Ga", 0.6667, 0.3333, 0.2229], ["Ga", 0.8333, 0.6667, 0.2229], ["Ga", 0.8333, 0.1667, 0.2229], ["N", 0.1667, 0.6667, 0.2366], ["N", 0.3333, 1.0, 0.2366], ["N", 0.1667, 0.1667, 0.2366], ["N", 0.3333, 0.5, 0.2366], ["N", 0.5, 0.8333, 0.2366], ["N", 0.5, 0.3333, 0.2366], ["N", 0.6667, 0.6667, 0.2366], ["N", 0.8333, 1.0, 0.2366], ["N", 0.6667, 0.1667, 0.2366], ["N", 0.8333, 0.5, 0.2366], ["N", 0.0, 0.8333, 0.2366], ["N", 1.0, 0.3333, 0.2366], ["H", 0.3333, 1.0, 0.2585], ["H", 0.1667, 0.1667, 0.2585], ["H", 0.3333, 0.5, 0.2585], ["H", 0.5, 0.8333, 0.2585], ["H", 0.6667, 0.6667, 0.2585], ["H", 0.6667, 0.1667, 0.2585], ["H", 0.8333, 0.5, 0.2585], ["H", 0.0, 0.8333, 0.2585], ["H", 1.0, 0.3333, 0.2585], ["O", 0.1783, 0.8392, 0.9624], ["Ta", 0.8847, 0.3368, 0.7664], ["Ta", 0.4755, 0.4457, 0.7244], ["O", 0.1425, 0.1611, 0.9126], ["O", 0.6169, 0.332, 0.8454], ["O", 0.8667, 0.7745, 0.7497], ["Hf", 0.487, 0.659, 0.9331], ["O", 0.5573, 0.7869, 0.7013], ["O", 0.0754, 0.5186, 0.8028], ["O", 0.0576, 0.2386, 0.8606], ["O", 0.6393, 0.9786, 0.8131], ["O", 0.7059, 0.3754, 0.6431], ["O", 0.8291, 0.4904, 0.9079], ["Hf", 0.3059, 0.9776, 0.663], ["O", 0.7852, 0.6414, 0.8542], ["O", 0.8014, 0.5918, 0.796], ["O", 0.306, 0.1452, 0.642], ["O", 0.4667, 0.7062, 0.8929], ["Hf", 0.3189, 0.3096, 0.9368], ["O", 0.8449, 0.1599, 0.9637], ["O", 0.1027, 0.7667, 0.7926], ["Ta", 0.7031, 0.5308, 0.6601], ["O", 0.2685, 0.0697, 0.8603], ["Hf", 0.5081, 0.1462, 0.9376], ["O", 0.9529, 0.2928, 0.9137], ["O", 0.5491, 0.5114, 0.6402], ["O", 0.726, 0.2881, 0.6947], ["O", 0.2358, 0.7528, 0.9023], ["O", 0.3466, 0.4285, 0.697], ["Ta", 0.147, 0.1477, 0.8718], ["O", 0.8435, 0.8451, 0.6929], ["O", 0.498, 0.3325, 0.9149], ["Hf", 0.0258, 0.3696, 0.8348], ["O", 0.4725, 0.4853, 0.9602], ["O", 0.4979, 0.0565, 0.8558], ["O", 0.697, 0.9279, 0.7542], ["O", 0.4659, 0.97, 0.6419], ["O", 0.9763, 0.4694, 0.8647], ["O", 0.0965, 0.7839, 0.8576], ["Hf", 0.2963, 0.8903, 0.871], ["O", 0.9931, 0.989, 0.6422], ["O", 0.9851, 0.4957, 0.6399], ["Hf", 0.1453, 0.1588, 0.6635], ["O", 0.0308, 0.3257, 0.752], ["O", 0.7212, 0.1942, 0.7496], ["O", 0.3443, 0.6056, 0.794], ["O", 0.6581, 0.648, 0.918], ["O", 0.1487, 0.2865, 0.9605], ["O", 0.1341, 0.832, 0.6408], ["Ta", 0.9639, 0.1548, 0.9372], ["O", 0.3645, 0.8249, 0.7707], ["Ta", 0.9428, 0.7857, 0.8699], ["Ta", 0.8762, 0.3515, 0.6647], ["Ta", 0.9632, 0.8225, 0.6687], ["O", 0.0115, 0.393, 0.6923], ["O", 0.2526, 0.6036, 0.7276], ["O", 0.9883, 0.9687, 0.8607], ["O", 0.8489, 0.2757, 0.8051], ["O", 0.5129, 0.0093, 0.9618], ["O", 0.339, 0.6734, 0.9594], ["O", 0.4777, 0.9995, 0.7328], ["O", 0.8941, 0.4999, 0.7525], ["O", 0.5636, 0.1474, 0.7948], ["Hf", 0.4907, 0.8105, 0.663], ["O", 0.6235, 0.5031, 0.6968], ["O", 0.5649, 0.6103, 0.7445], ["O", 0.8207, 0.702, 0.6371], ["Ta", 0.3151, 0.4272, 0.789], ["Hf", 0.7072, 0.7997, 0.727], ["Ta", 0.6467, 0.1339, 0.8285], ["Hf", 0.5766, 0.9918, 0.771], ["Ta", 0.8444, 0.3395, 0.8903], ["O", 0.8379, 0.1969, 0.6433], ["O", 0.6497, 0.8024, 0.9601], ["Hf", 0.1572, 0.3832, 0.7158], ["O", 0.2337, 0.5101, 0.8519], ["O", 0.357, 0.1757, 0.9609], ["Hf", 0.8278, 0.8267, 0.9373], ["O", 0.3154, 0.7916, 0.8349], ["O", 0.6535, 0.8545, 0.6405], ["O", 0.094, 0.1952, 0.701], ["O", 0.803, 0.2159, 0.8571], ["O", 0.8116, 0.6541, 0.9617], ["O", 0.3261, 0.8371, 0.6892], ["O", 0.8916, 0.6319, 0.6803], ["Ta", 0.2349, 0.7029, 0.8016], ["O", 0.6541, 0.3332, 0.9609], ["O", 0.156, 0.3134, 0.8088], ["Ta", 0.2899, 0.7837, 0.7287], ["Ta", 0.5677, 0.19, 0.718], ["O", 0.3784, 0.0463, 0.9051], ["Hf", 0.6454, 0.5051, 0.8253], ["Ta", 0.3834, 0.5323, 0.8718], ["O", 0.0239, 0.5241, 0.9599], ["Ta", 0.9427, 0.682, 0.7674], ["O", 0.1193, 0.7597, 0.7374], ["O", 0.3475, 0.6569, 0.6417], ["O", 0.9488, 0.7935, 0.9097], ["O", 0.4348, 0.1374, 0.6905], ["O", 0.4688, 0.4147, 0.8005], ["O", 0.9698, 0.9921, 0.962], ["Hf", 0.1776, 0.6907, 0.9416], ["O", 0.526, 0.5699, 0.8465], ["O", 0.6467, 0.2213, 0.9025], ["O", 0.8468, 0.9959, 0.916], ["O", 0.3342, 0.4712, 0.9138], ["Hf", 0.6927, 0.4933, 0.9333], ["O", 0.34, 0.3187, 0.8703], ["O", 0.1354, 0.9646, 0.6855], ["Hf", 0.4685, 0.2174, 0.8754], ["O", 0.5184, 0.3054, 0.7386], ["O", 0.151, 0.3044, 0.6404], ["O", 0.298, 0.3735, 0.7499]]}, "structure_after_r2scan": {"lattice_angstrom": [[9.567, 5.524, 0.0], [-9.567, 5.524, 0.0], [0.0, 0.0, 46.612]], "sites_fractional": [["Ga", 0.0015, 0.5029, 0.6003], ["Ga", 0.1627, 0.8307, 0.6016], ["Ga", 0.9989, 0.9995, 0.6017], ["Ga", 0.1662, 0.3333, 0.6019], ["Ga", 0.3348, 0.6651, 0.6031], ["Ga", 0.3313, 0.166, 0.6018], ["Ga", 0.5025, 0.5033, 0.6018], ["Ga", 0.6664, 0.8362, 0.6021], ["Ga", 0.4985, 0.9965, 0.6018], ["Ga", 0.67, 0.3372, 0.6018], ["Ga", 0.8324, 0.6733, 0.5978], ["Ga", 0.8363, 0.1697, 0.6033], ["N", 0.1695, 0.6681, 0.5883], ["N", 0.3324, 0.9994, 0.5885], ["N", 0.1658, 0.1652, 0.5878], ["N", 0.3343, 0.4984, 0.5885], ["N", 0.4986, 0.833, 0.5874], ["N", 0.5007, 0.3327, 0.589], ["N", 0.6641, 0.6703, 0.5867], ["N", 0.835, 0.0042, 0.5887], ["N", 0.667, 0.1678, 0.5898], ["N", 0.8333, 0.5038, 0.5873], ["N", 0.0013, 0.8366, 0.5868], ["N", 0.0001, 0.3345, 0.5879], ["Ga", 0.168, 0.6673, 0.5465], ["Ga", 0.3333, 0.9999, 0.5466], ["Ga", 0.1665, 0.1664, 0.5463], ["Ga", 0.3334, 0.5, 0.5467], ["Ga", 0.4996, 0.8329, 0.5463], ["Ga", 0.5, 0.3332, 0.5466], ["Ga", 0.6654, 0.6674, 0.5456], ["Ga", 0.8335, 0.0007, 0.5467], ["Ga", 0.6668, 0.1665, 0.5469], ["Ga", 0.8334, 0.5002, 0.5457], ["Ga", 0.001, 0.8347, 0.5455], ["Ga", 0.0001, 0.3329, 0.5463], ["N", 0.0, 0.5, 0.5325], ["N", 0.1667, 0.8333, 0.5325], ["N", 0.0, 0.0, 0.5325], ["N", 0.1667, 0.3333, 0.5325], ["N", 0.3333, 0.6667, 0.5325], ["N", 0.3333, 0.1667, 0.5325], ["N", 0.5, 0.5, 0.5325], ["N", 0.6667, 0.8333, 0.5325], ["N", 0.5, 0.0, 0.5325], ["N", 0.6667, 0.3333, 0.5325], ["N", 0.8333, 0.6667, 0.5325], ["N", 0.8333, 0.1667, 0.5325], ["Ga", 0.0, 0.5, 0.4905], ["Ga", 0.1667, 0.8333, 0.4905], ["Ga", 0.0, 0.0, 0.4905], ["Ga", 0.1667, 0.3333, 0.4905], ["Ga", 0.3333, 0.6667, 0.4905], ["Ga", 0.3333, 0.1667, 0.4905], ["Ga", 0.5, 0.5, 0.4905], ["Ga", 0.6667, 0.8333, 0.4905], ["Ga", 0.5, 0.0, 0.4905], ["Ga", 0.6667, 0.3333, 0.4905], ["Ga", 0.8333, 0.6667, 0.4905], ["Ga", 0.8333, 0.1667, 0.4905], ["N", 0.1667, 0.6667, 0.4768], ["N", 0.3333, 1.0, 0.4768], ["N", 0.1667, 0.1667, 0.4768], ["N", 0.3333, 0.5, 0.4768], ["N", 0.5, 0.8333, 0.4768], ["N", 0.5, 0.3333, 0.4768], ["N", 0.6667, 0.6667, 0.4768], ["N", 0.8333, 1.0, 0.4768], ["N", 0.6667, 0.1667, 0.4768], ["N", 0.8333, 0.5, 0.4768], ["N", 0.0, 0.8333, 0.4768], ["N", 1.0, 0.3333, 0.4768], ["Ga", 0.1667, 0.6667, 0.4348], ["Ga", 0.3333, 1.0, 0.4348], ["Ga", 0.1667, 0.1667, 0.4348], ["Ga", 0.3333, 0.5, 0.4348], ["Ga", 0.5, 0.8333, 0.4348], ["Ga", 0.5, 0.3333, 0.4348], ["Ga", 0.6667, 0.6667, 0.4348], ["Ga", 0.8333, 1.0, 0.4348], ["Ga", 0.6667, 0.1667, 0.4348], ["Ga", 0.8333, 0.5, 0.4348], ["Ga", 0.0, 0.8333, 0.4348], ["Ga", 1.0, 0.3333, 0.4348], ["N", 0.0, 0.5, 0.421], ["N", 0.1667, 0.8333, 0.421], ["N", 0.0, 0.0, 0.421], ["N", 0.1667, 0.3333, 0.421], ["N", 0.3333, 0.6667, 0.421], ["N", 0.3333, 0.1667, 0.421], ["N", 0.5, 0.5, 0.421], ["N", 0.6667, 0.8333, 0.421], ["N", 0.5, 0.0, 0.421], ["N", 0.6667, 0.3333, 0.421], ["N", 0.8333, 0.6667, 0.421], ["N", 0.8333, 0.1667, 0.421], ["Ga", 0.0, 0.5, 0.3791], ["Ga", 0.1667, 0.8333, 0.3791], ["Ga", 0.0, 0.0, 0.3791], ["Ga", 0.1667, 0.3333, 0.3791], ["Ga", 0.3333, 0.6667, 0.3791], ["Ga", 0.3333, 0.1667, 0.3791], ["Ga", 0.5, 0.5, 0.3791], ["Ga", 0.6667, 0.8333, 0.3791], ["Ga", 0.5, 0.0, 0.3791], ["Ga", 0.6667, 0.3333, 0.3791], ["Ga", 0.8333, 0.6667, 0.3791], ["Ga", 0.8333, 0.1667, 0.3791], ["N", 0.1667, 0.6667, 0.3653], ["N", 0.3333, 1.0, 0.3653], ["N", 0.1667, 0.1667, 0.3653], ["N", 0.3333, 0.5, 0.3653], ["N", 0.5, 0.8333, 0.3653], ["N", 0.5, 0.3333, 0.3653], ["N", 0.6667, 0.6667, 0.3653], ["N", 0.8333, 1.0, 0.3653], ["N", 0.6667, 0.1667, 0.3653], ["N", 0.8333, 0.5, 0.3653], ["N", 0.0, 0.8333, 0.3653], ["N", 1.0, 0.3333, 0.3653], ["H", 0.3333, 1.0, 0.3434], ["H", 0.1667, 0.1667, 0.3434], ["H", 0.3333, 0.5, 0.3434], ["H", 0.5, 0.8333, 0.3434], ["H", 0.6667, 0.6667, 0.3434], ["H", 0.6667, 0.1667, 0.3434], ["H", 0.8333, 0.5, 0.3434], ["H", 0.0, 0.8333, 0.3434], ["H", 1.0, 0.3333, 0.3434], ["Ga", 0.0019, 0.5007, 0.9982], ["Ga", 0.168, 0.8354, 0.001], ["Ga", 0.9989, 0.9991, 0.0013], ["Ga", 0.1631, 0.3288, 0.0003], ["Ga", 0.3336, 0.6668, 0.0001], ["Ga", 0.336, 0.1643, 0.0006], ["Ga", 0.4986, 0.4984, 0.0004], ["Ga", 0.6648, 0.8313, 0.9997], ["Ga", 0.501, 0.9982, 0.0003], ["Ga", 0.6677, 0.3334, 0.0007], ["Ga", 0.8327, 0.6637, 0.0011], ["Ga", 0.8317, 0.1652, 0.0021], ["N", 0.1683, 0.6669, 0.0139], ["N", 0.3357, 0.0003, 0.0144], ["N", 0.1682, 0.1645, 0.0138], ["N", 0.3304, 0.4978, 0.0131], ["N", 0.5, 0.8314, 0.0137], ["N", 0.5006, 0.3339, 0.0141], ["N", 0.6648, 0.6645, 0.0139], ["N", 0.8303, 0.9966, 0.0144], ["N", 0.6666, 0.1671, 0.0143], ["N", 0.8355, 0.4987, 0.0136], ["N", 0.9989, 0.8322, 0.0139], ["N", 0.0007, 0.3341, 0.0137], ["Ga", 0.1668, 0.6664, 0.0555], ["Ga", 0.3338, 0.0002, 0.0559], ["Ga", 0.1672, 0.1665, 0.0558], ["Ga", 0.3328, 0.4999, 0.0554], ["Ga", 0.5001, 0.8332, 0.0556], ["Ga", 0.5002, 0.3336, 0.0558], ["Ga", 0.6663, 0.6665, 0.0557], ["Ga", 0.8325, 0.9991, 0.056], ["Ga", 0.6664, 0.1668, 0.0559], ["Ga", 0.8341, 0.4997, 0.0555], ["Ga", 1.0, 0.8331, 0.0558], ["Ga", 0.0005, 0.3344, 0.0555], ["N", 0.0, 0.5, 0.0694], ["N", 0.1667, 0.8333, 0.0694], ["N", 0.0, 0.0, 0.0694], ["N", 0.1667, 0.3333, 0.0694], ["N", 0.3333, 0.6667, 0.0694], ["N", 0.3333, 0.1667, 0.0694], ["N", 0.5, 0.5, 0.0694], ["N", 0.6667, 0.8333, 0.0694], ["N", 0.5, 0.0, 0.0694], ["N", 0.6667, 0.3333, 0.0694], ["N", 0.8333, 0.6667, 0.0694], ["N", 0.8333, 0.1667, 0.0694], ["Ga", 0.0, 0.5, 0.1114], ["Ga", 0.1667, 0.8333, 0.1114], ["Ga", 0.0, 0.0, 0.1114], ["Ga", 0.1667, 0.3333, 0.1114], ["Ga", 0.3333, 0.6667, 0.1114], ["Ga", 0.3333, 0.1667, 0.1114], ["Ga", 0.5, 0.5, 0.1114], ["Ga", 0.6667, 0.8333, 0.1114], ["Ga", 0.5, 0.0, 0.1114], ["Ga", 0.6667, 0.3333, 0.1114], ["Ga", 0.8333, 0.6667, 0.1114], ["Ga", 0.8333, 0.1667, 0.1114], ["N", 0.1667, 0.6667, 0.1252], ["N", 0.3333, 1.0, 0.1252], ["N", 0.1667, 0.1667, 0.1252], ["N", 0.3333, 0.5, 0.1252], ["N", 0.5, 0.8333, 0.1252], ["N", 0.5, 0.3333, 0.1252], ["N", 0.6667, 0.6667, 0.1252], ["N", 0.8333, 1.0, 0.1252], ["N", 0.6667, 0.1667, 0.1252], ["N", 0.8333, 0.5, 0.1252], ["N", 0.0, 0.8333, 0.1252], ["N", 1.0, 0.3333, 0.1252], ["Ga", 0.1667, 0.6667, 0.1672], ["Ga", 0.3333, 1.0, 0.1672], ["Ga", 0.1667, 0.1667, 0.1672], ["Ga", 0.3333, 0.5, 0.1672], ["Ga", 0.5, 0.8333, 0.1672], ["Ga", 0.5, 0.3333, 0.1672], ["Ga", 0.6667, 0.6667, 0.1672], ["Ga", 0.8333, 1.0, 0.1672], ["Ga", 0.6667, 0.1667, 0.1672], ["Ga", 0.8333, 0.5, 0.1672], ["Ga", 0.0, 0.8333, 0.1672], ["Ga", 1.0, 0.3333, 0.1672], ["N", 0.0, 0.5, 0.1809], ["N", 0.1667, 0.8333, 0.1809], ["N", 0.0, 0.0, 0.1809], ["N", 0.1667, 0.3333, 0.1809], ["N", 0.3333, 0.6667, 0.1809], ["N", 0.3333, 0.1667, 0.1809], ["N", 0.5, 0.5, 0.1809], ["N", 0.6667, 0.8333, 0.1809], ["N", 0.5, 0.0, 0.1809], ["N", 0.6667, 0.3333, 0.1809], ["N", 0.8333, 0.6667, 0.1809], ["N", 0.8333, 0.1667, 0.1809], ["Ga", 0.0, 0.5, 0.2229], ["Ga", 0.1667, 0.8333, 0.2229], ["Ga", 0.0, 0.0, 0.2229], ["Ga", 0.1667, 0.3333, 0.2229], ["Ga", 0.3333, 0.6667, 0.2229], ["Ga", 0.3333, 0.1667, 0.2229], ["Ga", 0.5, 0.5, 0.2229], ["Ga", 0.6667, 0.8333, 0.2229], ["Ga", 0.5, 0.0, 0.2229], ["Ga", 0.6667, 0.3333, 0.2229], ["Ga", 0.8333, 0.6667, 0.2229], ["Ga", 0.8333, 0.1667, 0.2229], ["N", 0.1667, 0.6667, 0.2366], ["N", 0.3333, 1.0, 0.2366], ["N", 0.1667, 0.1667, 0.2366], ["N", 0.3333, 0.5, 0.2366], ["N", 0.5, 0.8333, 0.2366], ["N", 0.5, 0.3333, 0.2366], ["N", 0.6667, 0.6667, 0.2366], ["N", 0.8333, 1.0, 0.2366], ["N", 0.6667, 0.1667, 0.2366], ["N", 0.8333, 0.5, 0.2366], ["N", 0.0, 0.8333, 0.2366], ["N", 1.0, 0.3333, 0.2366], ["H", 0.3333, 1.0, 0.2585], ["H", 0.1667, 0.1667, 0.2585], ["H", 0.3333, 0.5, 0.2585], ["H", 0.5, 0.8333, 0.2585], ["H", 0.6667, 0.6667, 0.2585], ["H", 0.6667, 0.1667, 0.2585], ["H", 0.8333, 0.5, 0.2585], ["H", 0.0, 0.8333, 0.2585], ["H", 1.0, 0.3333, 0.2585], ["O", 0.1802, 0.8402, 0.9622], ["Ta", 0.9011, 0.3509, 0.7672], ["Ta", 0.4878, 0.4579, 0.7248], ["O", 0.1493, 0.1684, 0.9123], ["O", 0.6277, 0.3396, 0.8457], ["O", 0.8819, 0.7852, 0.7501], ["Hf", 0.4915, 0.6633, 0.9329], ["O", 0.573, 0.7964, 0.7013], ["O", 0.0819, 0.5213, 0.8012], ["O", 0.0674, 0.244, 0.8594], ["O", 0.6475, 0.9829, 0.8131], ["O", 0.7116, 0.377, 0.6426], ["O", 0.8357, 0.4984, 0.9075], ["Hf", 0.3163, 0.982, 0.6638], ["O", 0.7949, 0.6512, 0.8536], ["O", 0.8112, 0.5954, 0.7958], ["O", 0.3127, 0.1465, 0.6418], ["O", 0.4738, 0.712, 0.8925], ["Hf", 0.3241, 0.3137, 0.9371], ["O", 0.8493, 0.1629, 0.9632], ["O", 0.115, 0.7736, 0.7931], ["Ta", 0.7088, 0.5315, 0.6598], ["O", 0.2767, 0.0749, 0.8602], ["Hf", 0.5139, 0.1501, 0.9376], ["O", 0.9626, 0.297, 0.9133], ["O", 0.5551, 0.5105, 0.6396], ["O", 0.7389, 0.2996, 0.6947], ["O", 0.2424, 0.7555, 0.9024], ["O", 0.3626, 0.4494, 0.6974], ["Ta", 0.1559, 0.1535, 0.8716], ["O", 0.8546, 0.8478, 0.6929], ["O", 0.5029, 0.3356, 0.9148], ["Hf", 0.0343, 0.3756, 0.8346], ["O", 0.4768, 0.489, 0.9601], ["O", 0.5054, 0.0619, 0.8556], ["O", 0.712, 0.9425, 0.7537], ["O", 0.471, 0.971, 0.6415], ["O", 0.9862, 0.4753, 0.8648], ["O", 0.1054, 0.7908, 0.8581], ["Hf", 0.3048, 0.8945, 0.8714], ["O", 0.9991, 0.9893, 0.6421], ["O", 0.9913, 0.4995, 0.6392], ["Hf", 0.1523, 0.1592, 0.6635], ["O", 0.0389, 0.3311, 0.7513], ["O", 0.7343, 0.2094, 0.7502], ["O", 0.354, 0.6118, 0.7935], ["O", 0.663, 0.6519, 0.9178], ["O", 0.1542, 0.2911, 0.9605], ["O", 0.143, 0.835, 0.6409], ["Ta", 0.97, 0.1579, 0.9372], ["O", 0.3764, 0.8343, 0.7713], ["Ta", 0.9512, 0.792, 0.8703], ["Ta", 0.8866, 0.3568, 0.6646], ["Ta", 0.9727, 0.8227, 0.6687], ["O", 0.026, 0.3957, 0.6908], ["O", 0.263, 0.6119, 0.7283], ["O", 0.9962, 0.9741, 0.8609], ["O", 0.8586, 0.2798, 0.8056], ["O", 0.5163, 0.0116, 0.9616], ["O", 0.3407, 0.6751, 0.959], ["O", 0.4908, 0.0092, 0.7331], ["O", 0.909, 0.5112, 0.7517], ["O", 0.5765, 0.1565, 0.7953], ["Hf", 0.497, 0.8127, 0.6633], ["O", 0.6312, 0.5074, 0.6965], ["O", 0.5826, 0.6228, 0.7447], ["O", 0.8264, 0.7038, 0.6371], ["Ta", 0.3266, 0.4336, 0.7894], ["Hf", 0.7217, 0.8112, 0.7272], ["Ta", 0.6567, 0.1383, 0.8289], ["Hf", 0.5903, 0.0032, 0.771], ["Ta", 0.8536, 0.3466, 0.8907], ["O", 0.8437, 0.2009, 0.6431], ["O", 0.654, 0.8061, 0.9598], ["Hf", 0.17, 0.3912, 0.7158], ["O", 0.244, 0.5183, 0.8508], ["O", 0.3617, 0.1787, 0.9607], ["Hf", 0.8333, 0.8306, 0.9373], ["O", 0.3255, 0.7975, 0.8351], ["O", 0.6571, 0.8546, 0.6402], ["O", 0.1149, 0.2049, 0.7013], ["O", 0.8109, 0.2221, 0.8578], ["O", 0.8163, 0.6573, 0.9615], ["O", 0.3383, 0.8434, 0.6898], ["O", 0.9001, 0.6313, 0.6795], ["Ta", 0.2457, 0.7088, 0.8017], ["O", 0.6591, 0.3372, 0.9608], ["O", 0.1645, 0.3195, 0.8079], ["Ta", 0.3027, 0.7924, 0.7296], ["Ta", 0.5816, 0.2005, 0.7184], ["O", 0.3869, 0.0509, 0.9048], ["Hf", 0.6563, 0.5115, 0.8253], ["Ta", 0.3918, 0.5383, 0.8714], ["O", 0.0256, 0.5235, 0.9596], ["Ta", 0.9549, 0.6902, 0.7678], ["O", 0.1328, 0.7703, 0.7378], ["O", 0.3536, 0.6604, 0.6416], ["O", 0.9557, 0.7984, 0.9102], ["O", 0.4509, 0.1434, 0.69], ["O", 0.481, 0.4205, 0.8004], ["O", 0.9759, 0.9959, 0.9619], ["Hf", 0.1787, 0.6917, 0.9415], ["O", 0.5341, 0.5754, 0.8463], ["O", 0.6549, 0.2288, 0.9025], ["O", 0.8536, 0.9992, 0.9157], ["O", 0.3443, 0.4751, 0.9131], ["Hf", 0.6972, 0.4966, 0.933], ["O", 0.3482, 0.3243, 0.8695], ["O", 0.1445, 0.9684, 0.6854], ["Hf", 0.4771, 0.2232, 0.8752], ["O", 0.5266, 0.3127, 0.7382], ["O", 0.1559, 0.3032, 0.6401], ["O", 0.311, 0.3837, 0.7501]]}, "definitions": "The barrier for holes is the channel's valence edge less the insulator's, and that for electrons is the insulator's conduction edge less the channel's. By our own rule, the glass's valence edge passes over one filled level for every 20 anions, which in oxides usually puts it 0.2 to 0.7 eV under the highest, and with nitrogen can put it further. Its conduction edge passes over up to as many empty levels that are spread over fewer than ten atoms.", "run_times": ["r²SCAN and HSE06 on the channel's crystal (4 atoms): 11 s on 16 vCPUs (Intel Xeon).", "melt, quench and vibrations of the glass with PET-MAD, 6 runs (104 atoms): 1,534 to 1,599 s each on 4 vCPUs (AMD EPYC).", "r²SCAN relaxation of the glass in the DFT code, 6 runs (104 atoms): 231 to 659 s each on 16 vCPUs (AMD EPYC, Intel Xeon).", "levels of the glass in the DFT code, once with HSE06 and twice with dielectric-dependent PBE0, 6 runs (104 atoms): 315 to 992 s each on 16 vCPUs (AMD EPYC, Intel Xeon).", "melt and quench of the insulator on the channel with PET-MAD, 10 runs (281 atoms): 698 to 1,864 s each on 16 vCPUs (AMD EPYC, Intel Xeon).", "r²SCAN relaxation of the stack in the DFT code, 10 runs (371 atoms): 415 to 706 s each on 16 vCPUs (AMD EPYC, Intel Xeon)."]}